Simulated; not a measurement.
{"formula": "Ba3BiPu2O9", "space_group": "P-3m1", "property": "band gap", "method": {"name": "HSE06, without phonons or spin–orbit coupling", "program": "dft", "known_error": "We have no test on such magnets, and in our tests on four magnetic dioxides of actinides HSE06 missed the measured gap by 0.3 eV on average."}, "notes": ["The least direct gap is taken within one spin.", "Spin–orbit coupling, which is left out, splits a partly filled f shell, and may change this gap markedly.", "The remaining notes are on the crystal's structure and ground state.", "A partly filled 5f shell has several states in r²SCAN, and a calculation can end in one that is up to 0.1 eV per atom above the lowest, with another gap and another ranking of the magnetic orders.", "r²SCAN puts the filled 5f levels of plutonium too high and the empty ones too low, so the real gap may be much wider than r²SCAN's, as it was by 1.5 to 2 eV in our tests of three dioxides.", "r²SCAN can choose the wrong magnetic order, or give one to a crystal that really has none."], "caution": "The crystal's structure or ground state is in some doubt; see the notes after the results.", "structure": {"cell": {"a": 6.235, "c": 7.662}, "sites": [["Ba", "1a", 0, 0, 0], ["Ba", "2d", "1/3", "2/3", 0.3427], ["Bi", "1b", 0, 0, 0.5], ["Pu", "2d", "1/3", "2/3", 0.8365], ["O", "3e", 0.5, 0, 0], ["O", "6i", 0.1729, 0.8271, 0.6735]], "relaxed_in": "r²SCAN", "starting_structure": "a calculated one from the Alexandria database"}, "values": {"band_gap_eV": 2.03, "gap_type": "between opposite spins", "valence_top_at": "A", "conduction_bottom_at": "K", "least_direct_gap_eV": 2.23, "least_direct_gap_at": "A", "band_gap_with_spin_orbit_eV": null}, "ground_state": {"method": "r²SCAN", "program": "dft", "energy_above_hull_meV_per_atom": 47, "band_gap_eV": 0.39, "band_gap_with_spin_orbit_eV": 0.41, "magnetic_order": "ferrimagnetic"}, "notes_on_the_results": {"notes": ["The valence top is in the majority spin, and the conduction bottom in the other.", "HSE06 with spin–orbit coupling isn't set up here for magnets. The change that the coupling makes in r²SCAN would leave a gap of 2.04 eV, but what it does to this partly filled shell there needn't hold in HSE06.", "The remaining notes are on the crystal's structure and ground state.", "The ground state's moments on plutonium are the spins alone, without the orbital moments that spin–orbit coupling brings. The real moments on plutonium, and their order, may be quite different, or they may vanish.", "In its magnetic order, a distortion shifts atoms by up to 0.06 Å, which is averaged out in the structure that is given."]}, "run_times": {"this_property": ["HSE06 single point with band energies, 2 runs (15 atoms, 36 k-points, bands at 4 k-points, spin-polarised): 4.8 to 15 min each on 16 vCPUs.", "PBEsol+U single point, 2 runs (15 atoms, 18 k-points, spin-polarised): 38 to 71 s each on 4 vCPUs (Intel Xeon).", "PBEsol+U search for the lowest filling of the orbitals (15 atoms, 18 k-points, spin-polarised, light settings): 4.8 min on 4 vCPUs (Intel Xeon).", "Together these used 5.7 vCPU-hours."]}}